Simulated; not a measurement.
{"formula": "AgB2AsO6", "space_group": "C2/c", "property": "band gap under pressure", "method": {"name": "r²SCAN+rVV10, from cells of slightly less and more volume with the shape and atoms relaxed, at 0 K", "program": "dft", "known_error": "In our tests of r²SCAN on nine mostly stiff crystals without moments, the gap's dE/d ln V was on average 1.0 eV from the measured one and its dE/dP 7 meV per GPa, though a soft crystal's error per GPa can be many times that."}, "notes": ["Its molecules, chains or layers are only weakly bound to one another, so the modulus, and any slope per GPa, is rough.", "The remaining notes are on the crystal's structure and ground state.", "r²SCAN+rVV10 puts Cu's and Ag's filled d levels too high, so such a compound's gap is typically 0.8 to 1.5 eV too narrow, and can close."], "structure": {"cell": {"a": 10.097, "b": 10.726, "c": 4.6, "beta": 110.75}, "sites": [["Ag", "4e", 0, 0.0687, 0.25], ["B", "8f", 0.1917, 0.4544, 0.07], ["As", "4e", 0, 0.7279, 0.25], ["O", "8f", 0.0833, 0.3743, 0.0543], ["O", "8f", 0.118, 0.1905, 0.6572], ["O", "8f", 0.2398, 0.4686, 0.824]], "relaxed_in": "r²SCAN+rVV10", "starting_structure": "a calculated one from the Alexandria database"}, "values": {"gap_slope_with_pressure_meV_per_GPa": 78.1, "gap_slope_with_log_volume_eV": -3.08, "least_direct_gap_slope_with_log_volume_eV": -2.92, "hydrostatic_bulk_modulus_GPa": 39.5}, "ground_state": {"method": "r²SCAN+rVV10", "program": "dft", "energy_above_hull_meV_per_atom": 105, "band_gap_eV": 2.17, "magnetic_order": "none"}, "notes_on_the_results": {"notes": ["With 2% less and more volume (steps of 0.02 in ln V), and the shape and atoms relaxed, the pressure changes by +0.83 and −0.75 GPa, which is a bulk modulus of 39.5 GPa. Each 1% of volume changes a by 0.67%, b by 0.20% and c by 0.18%, and the angles too.", "The r²SCAN+rVV10 gap changes by +65 meV when squeezed and by −58 meV when stretched, so dE/d ln V is −3.08 eV and dE/dP is 78.1 meV per GPa.", "The least direct gap changes by +62 meV when squeezed and by −55 meV when stretched, so its dE/d ln V is −2.92 eV and its dE/dP is 74.0 meV per GPa."]}, "run_times": {"this_property": ["r²SCAN+rVV10 relaxation in a fixed cell, 7 runs (20 atoms, 200 k-points): from 13 s (1 step) to 70 s (7 steps) on 16 vCPUs (Intel Xeon), summing to 4.1 min.", "r²SCAN+rVV10 single point with band energies, 3 runs (20 atoms, bands at 63 k-points): from 8 s (36 k-points) to 12 s (45 k-points) on 16 vCPUs (Intel Xeon), summing to 30 s.", "Together these used 73 vCPU-minutes."]}}